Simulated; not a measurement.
{"formula": "PrAs", "space_group": "Fm-3m", "property": "the band gap in LAK, TASK, mTASK or HLE17, semilocal stand-ins for a hybrid", "method": {"name": "a meta-GGA made for gaps, starting from the crystal as relaxed in r²SCAN+rVV10", "program": "VASP 6.6.1", "settings": {"functional": "LAK"}, "run_in": "LAK", "in_general": "Each meta-GGA is self-consistent on the ground state's structure and magnetic order, without spin–orbit coupling. In our tests against measured gaps, mean errors for s–p semiconductors and wide-gap insulators were: TASK +0.1 and −0.5 eV, mTASK +0.4 and +0.5, LAK −0.2 and −2.4, HLE17 −0.3 and −1.7, and r²SCAN −0.6 and −2.5. All were low for oxides with empty d shells, and TASK averaged −0.7 in oxides and fluorides. VASP gives the levels, and our own scripts find the band edges. Any check in GPAW calls Libxc through a wrapper of our own for LAK and HLE17, and makes some of its PAW files afresh.", "caveats": ["Our PAW files hold the 4f electrons of Pr in the core, as those of a trivalent ion, so its 4f moments and levels are left out unless a method treats that shell by name."]}, "values": {"band_gap_in_LAK_in_eV": 0, "excess_of_the_least_direct_gap_over_the_band_gap_in_LAK_in_eV": null}, "structure": {"cell": {"a": 6.068}, "sites": [["Pr", "4a", 0, 0, 0], ["As", "4b", 0.5, 0.5, 0.5]], "relaxed_in": "r²SCAN+rVV10", "starting_structure": "a measured one from the Crystallography Open Database"}, "notes_on_the_results": {"notes": ["Band gap in LAK, by VASP, on the structure that r²SCAN+rVV10 gave: none, as the valence and conduction bands overlap, by at least 0.44 eV. The valence bands' top is at Γ, and the conduction bands' bottom at X.", "Band gap in r²SCAN+rVV10 itself, by our DFT code in the ground state: none, as the valence and conduction bands overlap, by at least 0.66 eV. The valence bands' top is at Γ, and the conduction bands' bottom at X."]}, "run_times": {"this_calculation": ["VASP, LAK ground state and band-edge search (2 atoms, 7×7×7 k-mesh): 51 s on 16 vCPUs (AMD EPYC)."]}}